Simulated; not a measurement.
{"step": "SiH2I2* → SiHI2* + H*", "covered_by": "C6H6*, 3 in the cell, or 1.8 a nm²", "abbreviations": {"C6H6": "benzene, C6H6"}, "face": "tetragonal MoSi₂(112)", "about": "Part of a network of reactions for the thermal atomic layer deposition of MoSi2 on itself. The slab was cut from the crystal at rev-vdW-DF2's lattice (a = 3.215, c = 7.867 Å), and is 8.3 Å thick, with its lowest 57% of atoms held and Si outermost. In rev-vdW-DF2 it had the lowest surface energy of 19 endings of 9 low-index faces that aren't polar, each in its smallest cell, at chemical potentials midway between those of the film's equilibria with its two neighbouring solids. In rev-vdW-DF2's tests of this slab with Cl, CO and an adatom, a finer k-mesh than the energies' moved an energy of adsorption by up to 0.02 eV (1.8%), a wider cell (where the site was the same) by 0.03 eV (2.3%), and more held layers by 0.09 eV (7.4%), where the percentages are of those energies' mean size. Its outer atoms shift off their symmetric places, in patterns that lie within 0.02 eV a cell of one another. The film is taken to be this form of the crystal, though it may grow in another, or be amorphous.", "method": "Plane-wave PAW DFT in our DFT code. rev-vdW-DF2 made the structures and vibrations, from starts that learned potentials proposed, and r²SCAN+rVV10, optB88-vdW and RPBE are single points on those structures. optB88-vdW is close kin to rev-vdW-DF2, so their agreement shows little. RPBE has no dispersion, so it binds large fragments too weakly, to the slab and to each other. A star marks what is adsorbed. Energies are electronic, with no zero-point energy unless they say so. PET-MAD ran with D3 dispersion. The slab is Mo32Si80, with its lowest 64 atoms held, in a cell of 1.65 nm² by 27.5 Å, with a dipole correction. Its k-mesh is 2×2 shifted for structures and 2×2 shifted for energies, which are extrapolated from a Gaussian smearing of 0.2 eV. Each energy had a search for lower electronic states. rev-vdW-DF2's also tested for a magnet, and the other methods have spin only where it found one. In a bond or a structure the slab's atoms are marked (s) and the layer's (l), and z is from the slab's highest atom under the layer alone. Atoms count as bonded within 1.22 times the sum of their covalent radii plus 0.1 Å, and hollows of different stacking aren't told apart. Wavenumbers are with the slab held still, so by the reduced mass the stretch of a bond to one of its atoms is too low, by up to about half where that atom is much the lighter. The layer is held still too, so the stretch of a heavy atom's bond to one of its light atoms can be several times too low. The layer's copies are spectators, and whatever the equation names is added to them. Every structure has that same count, which stay whole on the slab but are arranged anew, and its energy is taken against the layer alone, as its own search arranged it, which needn't be the lowest way. What is added can squeeze the spectators into the rest of a small cell, which can cost more than on a wide face at this coverage. Only a metal atom that is added, bare or in a complex, may bond to spectators, and not if one of its ligands is their like. Any other bond to one counts as another species, and so as another step. Whether such a layer would form, or last at a process's temperature, isn't tested here. Each reactant and product is at its lowest found, in a cell of its own with the whole layer. But SiH2I2* was sought by landing the free molecule, so a lower form may lie behind a barrier. A path may pass through such a form, and the values still count from the given one.", "the_layer_alone_in_rev-vdW-DF2": {"copies_by_their_bonds": {"C to 1 Si (×2)": 3}}, "search": "The learned potential PET-MAD began 18 scans and 40 guesses with the bonds half made, tried tops in 112 further arrangements of the spectators, and refined the lowest. DFT tried 2 of its lowest paths, and a lower one may exist. Moves between sites, of the spectators too, are taken to be faster than the step.", "known_errors": ["Against 15 barriers of small molecules on Ru, Rh, Ir and NiAl, derived from measurements (three are those of functionals that match molecular beams, one of them RPBE), the mean absolute error was 0.41 eV (46% of the mean size) in rev-vdW-DF2, 0.50 (55%) in r²SCAN+rVV10, 0.35 (39%) in optB88-vdW and 0.16 (18%) in RPBE. On average rev-vdW-DF2 put the 7 from the gas 0.56 eV (77%) too low, the 5 splittings on the surface 0.29 eV (31%) too low and the 3 recombinations 0.28 eV (22%) too high. In rev-vdW-DF2, 29 differences between them of over 0.2 eV (0.87 on average) were 58% off, and 86% had the right sign. So rev-vdW-DF2 missed our pass mark (0.2 eV and 25%, with differences under 50% off and 85% right in sign). RPBE met it. Trends between faces are barely tested. No measured case had a halogen, a precursor or a large ligand, or was on Mo or a silicide.", "That check is of clean faces. Among spectators only two values were checked, water's binding among O on Ru and CO's barrier to burning among O on Rh (with 0.44 of a layer, against the measured 0.5), and the mean absolute error was 0.18 eV (20% of the mean size) in rev-vdW-DF2, 0.33 (37%) in r²SCAN+rVV10, 0.18 (21%) in optB88-vdW and 0.27 (30%) in RPBE. These are too few for a pass.", "A lower arrangement may exist. A fragment that is no step's reactant has seldom had such a start.", "Of 161 random states and tops on covered faces, a search twice as long from another seed found one lower by over 0.1 eV for 29 (18%), by 1.12 eV at most, and only a higher one for 25. It found one for 1 of the 2 that had none.", "In 14 random cases with no spin in the narrower cells, VASP's r²SCAN+rVV10 gave the saddles' heights over their two ends within 0.008 eV of this program's on average (1.0% of their mean size), and 0.04 eV at worst."], "outcome": "The top is a saddle that was converged on DFT's forces, with a negative curvature along its mode. DFT relaxations from its two sides gave the structures before and after it. Those could stop at 0.05 eV/Å, so either may be a shelf and no true minimum.", "top_above_the_reactants_eV": {"covered": {"rev-vdW-DF2": 0.32, "r²SCAN+rVV10": 0.36, "optB88-vdW": 0.37, "RPBE": 0.38, "range": "0.06 eV, 17% of their mean size (0.05 eV without RPBE)"}, "clean": {"rev-vdW-DF2": 0.23, "r²SCAN+rVV10": 0.29, "optB88-vdW": 0.26, "RPBE": 0.32}}, "top_above_the_free_molecule_eV": {"covered": {"rev-vdW-DF2": -0.38, "r²SCAN+rVV10": -0.33, "optB88-vdW": -0.48, "RPBE": 0.8, "range": "1.28 eV, 257% of their mean size (0.15 eV without RPBE)", "signs": "differ, but only by RPBE's"}, "clean": {"rev-vdW-DF2": -0.41, "r²SCAN+rVV10": -0.35, "optB88-vdW": -0.45, "RPBE": 0.49}}, "top_above_the_products_eV": {"covered": {"rev-vdW-DF2": 1.23, "r²SCAN+rVV10": 1.31, "optB88-vdW": 1.27, "RPBE": 1.16, "range": "0.15 eV, 12% of their mean size (0.08 eV without RPBE)"}, "clean": {"rev-vdW-DF2": 1.45, "r²SCAN+rVV10": 1.66, "optB88-vdW": 1.49, "RPBE": 1.51}}, "reaction_energy_eV": {"covered": {"rev-vdW-DF2": -0.92, "r²SCAN+rVV10": -0.94, "optB88-vdW": -0.9, "RPBE": -0.78, "range": "0.16 eV, 18% of their mean size (0.04 eV without RPBE)", "signs": "agree"}, "clean": {"rev-vdW-DF2": -1.22, "r²SCAN+rVV10": -1.36, "optB88-vdW": -1.23, "RPBE": -1.18}}, "rise_of_the_top_from_the_clean_face_eV": {"rev-vdW-DF2": 0.02, "r²SCAN+rVV10": 0.02, "optB88-vdW": -0.04, "RPBE": 0.31, "range": "0.35 eV, of values near zero (0.06 eV without RPBE)", "signs": "differ, but only by RPBE's"}, "rates": {"about": "By transition-state theory, at kT/h over the highest in free energy of the top and the two sides, with no tunnelling, diffusion or count of equivalent paths. Where two fragments meet, a constant is per site, and is to be multiplied by both coverages. The adsorbate's atoms vibrate harmonically on a rigid slab, with imaginary modes and those under 50 cm⁻¹ raised to that, which understates the entropy of what is loosely bound. They leave out the layer's own vibrations and the entropy of its arrangements.", "°C": [200, 300, 400], "forward": {"rev-vdW-DF2_zero_point_change_to_the_top_eV": -0.07, "rev-vdW-DF2_prefactor_over_the_top_at_300_°C_per_s": "1.2e+12", "log10_rate_constant_per_s": {"rev-vdW-DF2": [9.4, 9.9, 10.2], "r²SCAN+rVV10": [8.9, 9.5, 9.9], "optB88-vdW": [8.9, 9.4, 9.9], "RPBE": [8.7, 9.3, 9.8], "range": [0.7, 0.6, 0.4], "range_without_RPBE": [0.5, 0.5, 0.3]}}, "backward": {"rev-vdW-DF2_zero_point_change_to_the_top_eV": -0.04, "rev-vdW-DF2_prefactor_over_the_top_at_300_°C_per_s": "4.6e+12", "log10_rate_constant_per_s": {"rev-vdW-DF2": [-0.1, 2.2, 3.8], "r²SCAN+rVV10": [-0.8, 1.5, 3.2], "optB88-vdW": [-0.4, 1.9, 3.5], "RPBE": [0.8, 2.9, 4.3], "range": [1.6, 1.4, 1.1], "range_without_RPBE": [0.7, 0.7, 0.6]}}, "from_the_gas": {"about": "Of an ideal gas that is trapped at every collision, and then either leaves or takes this step, on 15 sites a nm². It assumes a free way to where the path begins, which may be a ready hole in the layer, so the real chance may be orders of magnitude lower.", "collisions_per_site_and_s_at_10_Pa": [4800.0, 4400.0, 4000.0], "log10_chance_per_collision_if_the_way_in_is_free": {"rev-vdW-DF2": [-0.5, -1.1, -1.4], "r²SCAN+rVV10": [-1.0, -1.5, -1.8], "optB88-vdW": [-0.1, -0.4, -0.7], "RPBE": [-13.0, -11.4, -10.3], "range": [12.9, 11.0, 9.6], "range_without_RPBE": [0.9, 1.1, 1.1]}}}, "in_rev-vdW-DF2": {"apart": {"SiH2I2*": "it lies clear of the slab", "H*": "H to 1 Si", "SiHI2*": "Si to 1 Si"}, "along_the_path": {"before": {"eV_against_the_top_on_the_structures_mesh": -0.28, "parting_Si2–H4_Å": 1.48, "bonded": "it lies clear of the slab"}, "top": {"eV_against_the_top_on_the_structures_mesh": 0.0, "parting_Si2–H4_Å": 1.56, "bonded": "Si to 1 Si"}, "after": {"eV_against_the_top_on_the_structures_mesh": -0.74, "parting_Si2–H4_Å": 2.89, "bonded": "Si to 1 Si; H to 1 Si"}}, "at_the_top": {"bonds_to_the_slab_Å": {"Si2–Si(s)": [2.85]}, "own_bonds_Å": {"I1–Si2": 2.51, "Si2–H3": 1.5, "Si2–H4": 1.56, "Si2–I5": 2.5}, "bader_charge_e": -0.23, "bader_charges_e": {"I1": -0.5, "Si2": 1.93, "H3": -0.61, "H4": -0.55, "I5": -0.49}, "work_function_eV": {"the_layer_alone": 4.27, "with_it": 4.63}, "wavenumbers_cm-1": "135i 21 27 29 40 60 149 194 338 493 648 667 689 1440 2072", "to_the_nearest_spectators_Å": ["I5–H(l) 3.30", "I5–H(l) 3.34", "I5–H(l) 4.96"], "structure_Å": "I1 0.00 0.00 3.30; Si2 -0.78 -2.17 2.30; H3 0.14 -3.16 2.95; H4 -1.20 -1.56 0.93; I5 -3.01 -2.86 3.23; Si(s) 0.34 -3.14 -0.13; H(l) -6.22 -3.05 2.51; H(l) -3.20 -6.12 2.52; H(l) -5.49 -7.04 2.28"}}, "notes": ["Some of the clean face's values are from a cell of another width.", "In RPBE the reactant lies above the free molecule at this structure, so barriers and rates from that state mean little there."], "doubts": ["Some of these results are doubtful; see the notes after them."], "notes_on_the_results": {"doubts": ["In rev-vdW-DF2 2 of 4 starts of H* didn't stay as they were. The lowest of those bonded to a spectator, or changed or pushed off one, 0.05 eV below the given state, which may be short-lived.", "In rev-vdW-DF2 1 of 5 starts of SiHI2* on the clean face didn't stay as they were. The lowest of those became SiHI* + I*, 0.23 eV below the given state, which may be short-lived."]}, "run_times": ["a search for a fragment's layers with the learned potential PET-MAD (172 atoms): 1,796 s on 16 vCPUs (AMD EPYC).", "anneals by molecular dynamics, and relaxations with a learned potential, and not DFT (148 atoms): 67 s on one shared H100.", "relaxations with a learned potential, and not DFT (148 atoms): 3 s on one shared H100.", "rev-vdW-DF2 relaxation of a slab in our DFT code, 4 runs (148 atoms): 180 to 809 s each on 16 vCPUs (AMD EPYC).", "rev-vdW-DF2 single point on a slab in our DFT code, with a search for lower electronic states, 4 runs (148 to 153 atoms): 74 to 316 s each on 16 vCPUs (AMD EPYC, Intel Xeon).", "a search for a fragment's poses with the learned potential PET-MAD (117 atoms): 452 s on 16 vCPUs (AMD EPYC).", "a search for a step's saddles with the learned potential PET-MAD, 2 runs (117 to 153 atoms): 1,892 to 3,817 s each on 16 vCPUs (AMD EPYC).", "a search for a fragment's poses among spectators with the learned potential PET-MAD (153 atoms): 1,146 s on 16 vCPUs (Intel Xeon).", "rev-vdW-DF2 search for a saddle and its ends in our DFT code, with the learned potential PET-MAD choosing the steps (153 atoms): 988 s on 16 vCPUs (AMD EPYC).", "r²SCAN+rVV10 single point on a slab in our DFT code, with a search for lower electronic states, 2 runs (148 to 153 atoms): 120 to 122 s each on 16 vCPUs (AMD EPYC).", "optB88-vdW single point on a slab in our DFT code, with a search for lower electronic states, 2 runs (148 to 153 atoms): 43 to 59 s each on 16 vCPUs (AMD EPYC).", "RPBE single point on a slab in our DFT code, with a search for lower electronic states, 2 runs (148 to 153 atoms): 35 to 138 s each on 16 vCPUs (AMD EPYC, Intel Xeon).", "rev-vdW-DF2 force constants of an adsorbate by finite differences in our DFT code (153 atoms): 589 s on 16 vCPUs (AMD EPYC)."]}